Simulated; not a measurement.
{"material": "amorphous SiO₂/largely crystalline HfO₂ with an oxide layer of 50% La and 50% W, at 10.9×10¹⁴ cations/cm²", "family": "thinner and thicker dipole layers between amorphous silica and largely crystalline hafnia", "design": {"dopant": "W", "codopant": "La", "share": 50, "cations": 12}, "added_cations_1e14_per_cm2": {"La": 5.44, "W": 5.44}, "method": "Learned potentials made this structure. NEP89 quenched the two films, and PET-MAD relaxed them, and then, with every mass set to 25 u, melted the middle of the stack at 5000 K, held it at 3200 K for 4.5 ps, cooled it to 1400 K in 9 ps and then to 100 K, and relaxed it. r²SCAN at 500 eV (PAW, Γ point, dipole correction) then relaxed it for up to 12 steps, towards 0.12 eV/Å. Atoms tagged 0 stayed where the potentials put them, and those tagged 2 moved as one body. The undoped stacks' and crystalline oxides' values were calculated beforehand in the DFT code, with the same PAW files. A threshold shift is the vacuum step of a blank, which is the same stack with a layer of HfO₂, less this stack's. The blank's layer has as many cations as this one. What HSE06 adds to the blank is taken from a blank with eight. No cell was tested for whether bonds still join the silica to the hafnia.", "check_against_measurements": "At this dose the method failed its check. With La, Al and Y, mean shifts from the blank were 0.37 V off, where predicting no shift gives 0.29, though the three came out in the measured order. From the stack with no layer, which wasn't the check's zero, they were 0.20 V off. The measured values were interpolated or scaled from other doses, and the other elements and quantities are unchecked at this one. Measured with La alone, in other stacks: −55 mV for each 10¹⁴/cm² (Suarez-Segovia et al., IEEE Electron Device Letters), and −0.35 V from a cap of unknown dose (Sato et al., VLSI Symposium 2008). No measured shift was compared for W.", "limits": "There is no silicon channel, gate metal or fixed charge, and the layer was put at the interface by hand. The potentials have no explicit long-range electrostatics. PET-MAD's energies favour large dipoles more than r²SCAN's do, so it probably exaggerates differences between layers. The slab's free faces can set its gap. The melt's height is fixed by an assumed volume for each oxide, which the added thickness mostly repeats.", "note": "This is one small glass. Its step scatters from glass to glass by 0.6 to 1.2 V, depending on the layer, so only the mean of many is a prediction. A state's shares are as the DFT code divides it among the atoms, and another division would give other shares.", "zero_of_the_shifts": "The blank only adds HfO₂ to HfO₂, which should shift nothing, yet its vacuum step lies 0.41 ± 0.05 V from that of the stack with no layer, for an unknown cause. So the zero of these shifts is unsure by about that much, and those from the blank were mostly more negative than the measured ones.", "threshold_shift_of_all_cells_V": {"mean": -0.725, "standard_error": 0.071, "cells": 125, "mean_from_the_stack_with_no_layer": -0.318}, "r2SCAN": {"vacuum_step_hafnia_less_silica_eV": -1.216, "slab_gap_eV": 2.952, "highest_filled_state_shares": {"O": 0.94, "Si": 0.0, "Hf": 0.06, "W": 0.0, "La": 0.0}, "lowest_empty_state_shares": {"O": 0.39, "Si": 0.0, "Hf": 0.05, "W": 0.55, "La": 0.01}, "threshold_shift_V": -0.73, "largest_force_left_eV_per_angstrom": 0.1, "dopants": {"La": {"effective_coordination_number": 5.87, "oxygen_bond_angstrom": 2.461, "share_of_its_oxygens_on_Si": 0.38, "share_of_its_oxygens_on_Hf": 0.27}, "W": {"effective_coordination_number": 4.53, "oxygen_bond_angstrom": 1.837, "share_of_its_oxygens_on_Si": 0.11, "share_of_its_oxygens_on_Hf": 0.43}}, "Si_O_Si_bridges": 43, "oxygens_on_one_Si": 10, "O_O_bonds": 0}, "structure_from_the_learned_potentials": {"cell_angstrom": [10.5, 10.5, 32.0], "elements": "O O O O O Si O Si O O O O Si O Si O Si O Si O O O O Si O Si Si Si O Si O O O Si O Si Si O Si Si O O Si O O Si O Si O O O O O O O Si Si O O O O Si O O O O O O Si O O Si O O O O Hf O Hf Hf Hf Hf O O O O O O O Hf O O O O O O Hf O Hf Hf O O O O O O Hf O O O O Hf O Hf O O O Hf O Hf O O O O Hf O O O O O Hf Hf Hf O O Hf Hf O O Hf O Hf Hf Hf W O W W O O W O O O O O O O O La W O O O O La W O O O O La O La O O O O O La O La O", "tags": "111010001010100110011111111010010001111111010010001100111010000001000010112111222221212221211121221211112122112121212222221122122212111112112112111111111111111111111111111111111111111", "positions_angstrom": [[5.184, 0.563, 10.985], [2.223, 7.912, 10.123], [6.264, 1.804, 13.25], [7.817, 4.798, 8.138], [0.672, 0.696, 13.575], [1.522, 1.25, 6.388], [5.402, 3.393, 7.881], [4.64, 0.647, 6.519], [7.652, 7.785, 12.621], [2.52, 8.545, 5.568], [3.869, 4.764, 9.898], [1.077, 5.396, 6.868], [4.351, 0.791, 9.589], [9.558, 6.74, 8.1], [8.636, 4.002, 6.982], [9.485, 0.826, 9.397], [5.033, 6.154, 11.977], [3.071, 0.876, 6.274], [10.462, 2.067, 8.741], [2.158, 9.403, 12.321], [3.435, 6.218, 12.14], [7.739, 6.758, 10.015], [2.581, 0.768, 15.317], [10.474, 4.027, 11.015], [10.459, 9.188, 10.775], [1.913, 5.822, 12.504], [6.851, 7.303, 13.988], [1.106, 8.886, 6.285], [0.914, 7.128, 12.251], [4.436, 5.568, 5.886], [0.708, 10.421, 5.825], [0.491, 2.832, 10.043], [4.964, 9.688, 5.885], [10.241, 6.297, 6.68], [1.336, 2.779, 5.782], [9.547, 0.438, 13.571], [4.315, 3.575, 10.948], [9.209, 7.892, 16.819], [4.95, 1.288, 12.48], [9.205, 10.242, 10.612], [5.501, 4.586, 11.617], [9.6, 5.032, 10.097], [2.011, 4.146, 6.414], [7.832, 9.3, 10.457], [1.316, 8.785, 7.912], [4.153, 4.334, 8.366], [4.166, 0.247, 13.412], [5.995, 3.208, 6.357], [0.04, 7.7, 5.902], [4.352, 5.691, 7.507], [1.411, 4.664, 11.489], [3.533, 8.779, 14.927], [7.597, 3.036, 6.251], [9.241, 5.176, 6.013], [3.109, 10.234, 9.476], [1.293, 8.465, 11.349], [7.214, 7.895, 11.03], [9.753, 3.099, 7.723], [5.658, 6.334, 13.465], [5.626, 4.54, 5.492], [3.855, 8.33, 7.806], [4.02, 8.399, 6.177], [4.667, 7.1, 5.441], [5.421, 1.825, 5.753], [1.115, 1.322, 7.933], [5.619, 7.421, 11.103], [2.792, 3.655, 7.768], [5.012, 0.698, 8.103], [2.661, 8.774, 8.829], [3.067, 4.83, 5.372], [3.953, 2.653, 12.241], [8.626, 5.834, 9.068], [9.055, 1.723, 14.49], [5.673, 8.037, 22.933], [2.27, 1.962, 26.626], [9.63, 1.189, 19.08], [5.539, 1.421, 21.083], [3.969, 2.802, 20.925], [7.519, 8.36, 26.199], [2.268, 5.774, 25.104], [0.519, 8.361, 26.202], [0.519, 3.11, 26.201], [7.519, 6.887, 24.811], [5.786, 0.73, 19.25], [0.518, 9.612, 24.617], [2.315, 5.432, 22.96], [0.52, 1.638, 24.812], [5.77, 7.215, 26.625], [0.52, 4.362, 24.619], [3.921, 9.318, 22.466], [9.267, 9.654, 26.573], [6.338, 8.318, 15.149], [9.245, 3.006, 22.651], [9.182, 5.573, 22.981], [9.268, 1.962, 26.625], [5.955, 3.006, 22.416], [4.02, 8.36, 26.203], [7.518, 1.637, 24.811], [7.558, 9.535, 22.486], [5.768, 5.774, 25.103], [7.922, 5.588, 17.989], [1.077, 6.781, 16.748], [4.502, 5.729, 20.96], [4.205, 9.482, 17.48], [2.268, 7.213, 26.628], [7.578, 0.54, 21.145], [5.768, 0.524, 25.101], [9.269, 7.213, 26.627], [2.245, 8.29, 22.297], [7.913, 2.736, 17.291], [4.017, 4.36, 24.62], [0.67, 9.404, 22.576], [7.518, 9.611, 24.616], [3.945, 4.259, 22.434], [4.017, 9.61, 24.618], [5.629, 5.384, 16.208], [2.266, 9.655, 26.576], [2.268, 0.525, 25.102], [0.519, 6.888, 24.812], [9.269, 0.525, 25.1], [5.769, 1.964, 26.626], [5.768, 4.406, 26.578], [9.256, 0.256, 22.992], [2.209, 3.008, 22.655], [7.519, 3.109, 26.202], [4.019, 1.638, 24.812], [7.999, 3.195, 20.333], [4.018, 6.886, 24.815], [7.516, 4.361, 24.618], [2.266, 4.404, 26.578], [7.561, 4.155, 22.498], [9.269, 5.774, 25.103], [5.546, 9.298, 18.86], [4.97, 2.563, 16.237], [9.955, 3.966, 18.605], [9.175, 6.746, 21.183], [2.266, 1.6, 21.236], [9.268, 4.403, 26.575], [2.311, 0.288, 23.006], [7.253, 7.332, 16.852], [5.769, 9.655, 26.575], [9.365, 1.506, 21.297], [0.566, 4.313, 22.436], [4.019, 3.109, 26.203], [0.411, 2.341, 18.603], [5.658, 7.303, 18.092], [5.81, 6.881, 21.486], [2.252, 9.896, 14.184], [4.8, 8.302, 20.651], [1.695, 5.358, 14.019], [0.513, 7.932, 18.096], [9.864, 7.638, 19.472], [5.738, 0.152, 22.841], [5.977, 3.916, 18.685], [9.444, 8.308, 22.385], [7.847, 6.384, 14.891], [2.057, 1.815, 19.072], [3.327, 4.654, 17.49], [7.106, 9.37, 17.504], [7.85, 3.577, 13.837], [8.017, 3.896, 18.586], [0.993, 8.871, 14.854], [7.314, 8.109, 20.948], [5.797, 5.533, 23.001], [0.509, 9.651, 17.661], [3.56, 7.245, 16.876], [4.952, 4.063, 17.183], [0.487, 2.816, 20.758], [0.212, 5.559, 20.963], [7.34, 5.688, 21.047], [9.668, 3.575, 12.326], [9.067, 10.443, 16.636], [0.55, 0.259, 21.118], [5.019, 0.13, 15.618], [0.404, 2.102, 16.843], [9.708, 4.408, 14.98], [3.845, 0.231, 21.019], [2.133, 7.819, 18.796], [4.086, 2.406, 9.787], [0.823, 3.01, 14.529], [9.026, 0.512, 12.027], [10.227, 6.751, 14.815], [9.043, 9.678, 14.438]]}, "structure_after_r2SCAN": {"cell_angstrom": [10.5, 10.5, 32.0], "elements": "O O O O O Si O Si O O O O Si O Si O Si O Si O O O O Si O Si Si Si O Si O O O Si O Si Si O Si Si O O Si O O Si O Si O O O O O O O Si Si O O O O Si O O O O O O Si O O Si O O O O Hf O Hf Hf Hf Hf O O O O O O O Hf O O O O O O Hf O Hf Hf O O O O O O Hf O O O O Hf O Hf O O O Hf O Hf O O O O Hf O O O O O Hf Hf Hf O O Hf Hf O O Hf O Hf Hf Hf W O W W O O W O O O O O O O O La W O O O O La W O O O O La O La O O O O O La O La O", "tags": "111010001010100110011111111010010001111111010010001100111010000001000010112111222221212221211121221211112122112121212222221122122212111112112112111111111111111111111111111111111111111", "positions_angstrom": [[5.291, 0.64, 10.922], [2.193, 7.891, 10.093], [6.24, 1.754, 13.362], [7.817, 4.798, 8.138], [0.633, 0.755, 13.315], [1.522, 1.25, 6.388], [5.402, 3.393, 7.881], [4.64, 0.647, 6.519], [7.628, 7.968, 12.513], [2.52, 8.545, 5.568], [3.844, 4.769, 9.886], [1.077, 5.396, 6.868], [4.36, 0.804, 9.581], [9.558, 6.74, 8.1], [8.636, 4.002, 6.982], [9.478, 0.819, 9.313], [5.118, 6.152, 11.894], [3.071, 0.876, 6.274], [10.462, 2.067, 8.741], [2.158, 9.419, 12.228], [3.523, 6.236, 12.098], [7.747, 6.747, 10.022], [2.589, 1.003, 15.004], [10.496, 4.051, 10.993], [10.407, 9.184, 10.765], [1.997, 5.836, 12.418], [6.936, 7.388, 13.881], [1.106, 8.886, 6.285], [0.956, 7.123, 12.221], [4.436, 5.568, 5.886], [0.708, 10.421, 5.825], [0.478, 2.814, 10.056], [4.964, 9.688, 5.885], [10.241, 6.297, 6.68], [1.336, 2.779, 5.782], [9.504, 0.532, 13.4], [4.339, 3.579, 10.91], [9.566, 8.055, 16.714], [5.013, 1.306, 12.431], [9.164, 10.25, 10.515], [5.552, 4.585, 11.511], [9.632, 5.046, 10.067], [2.011, 4.146, 6.414], [7.805, 9.321, 10.278], [1.316, 8.785, 7.912], [4.153, 4.334, 8.366], [4.193, 0.192, 13.234], [5.995, 3.208, 6.357], [0.04, 7.7, 5.902], [4.352, 5.691, 7.507], [1.468, 4.668, 11.426], [3.484, 8.903, 14.866], [7.597, 3.036, 6.251], [9.241, 5.176, 6.013], [3.133, 10.221, 9.495], [1.262, 8.47, 11.302], [7.195, 7.955, 10.931], [9.753, 3.099, 7.723], [5.846, 6.296, 13.346], [5.626, 4.54, 5.492], [3.855, 8.33, 7.806], [4.02, 8.399, 6.177], [4.667, 7.1, 5.441], [5.421, 1.825, 5.753], [1.115, 1.322, 7.933], [5.612, 7.451, 11.01], [2.792, 3.655, 7.768], [5.012, 0.698, 8.103], [2.661, 8.774, 8.829], [3.067, 4.83, 5.372], [4.017, 2.674, 12.221], [8.626, 5.834, 9.068], [9.126, 1.816, 14.38], [6.082, 8.234, 22.603], [2.66, 2.164, 26.269], [9.969, 1.414, 18.775], [5.938, 1.652, 20.751], [4.36, 3.02, 20.57], [7.91, 8.562, 25.842], [2.658, 5.975, 24.746], [0.909, 8.563, 25.844], [0.91, 3.311, 25.844], [7.91, 7.088, 24.454], [6.195, 0.97, 18.928], [0.909, 9.813, 24.259], [2.701, 5.638, 22.597], [0.91, 1.84, 24.454], [6.16, 7.416, 26.268], [0.91, 4.563, 24.261], [4.296, 9.535, 22.121], [9.657, 9.856, 26.215], [6.309, 8.316, 15.06], [9.646, 3.208, 22.341], [9.567, 5.778, 22.63], [9.658, 2.164, 26.268], [6.336, 3.235, 22.086], [4.41, 8.561, 25.845], [7.908, 1.839, 24.454], [7.945, 9.734, 22.139], [6.159, 5.975, 24.746], [8.251, 5.817, 17.774], [1.489, 7.024, 16.566], [4.876, 5.944, 20.602], [4.521, 9.622, 17.302], [2.659, 7.415, 26.27], [7.966, 0.74, 20.818], [6.158, 0.726, 24.743], [9.659, 7.414, 26.269], [2.62, 8.507, 21.968], [8.155, 3.045, 16.94], [4.407, 4.561, 24.263], [1.046, 9.616, 22.219], [7.909, 9.812, 24.258], [4.323, 4.468, 22.07], [4.407, 9.811, 24.26], [5.903, 5.334, 16.045], [2.657, 9.856, 26.218], [2.658, 0.726, 24.744], [0.91, 7.089, 24.455], [9.659, 0.727, 24.743], [6.159, 2.166, 26.268], [6.158, 4.607, 26.22], [9.652, 0.459, 22.645], [2.589, 3.217, 22.278], [7.909, 3.311, 25.844], [4.409, 1.839, 24.455], [8.407, 3.39, 20.059], [4.409, 7.088, 24.458], [7.907, 4.562, 24.261], [2.656, 4.606, 26.221], [7.963, 4.352, 22.142], [9.659, 5.976, 24.745], [5.892, 9.531, 18.637], [5.112, 2.59, 16.259], [10.291, 4.188, 18.268], [9.546, 6.962, 20.86], [2.661, 1.806, 20.86], [9.659, 4.605, 26.217], [2.698, 0.5, 22.642], [7.585, 7.586, 16.689], [6.16, 9.857, 26.217], [9.744, 1.716, 20.975], [0.95, 4.528, 22.068], [4.409, 3.311, 25.845], [0.758, 2.565, 18.308], [6.061, 7.487, 17.98], [6.184, 7.08, 21.143], [2.262, 10.007, 14.047], [5.136, 8.527, 20.378], [1.833, 5.355, 13.931], [0.922, 8.201, 17.903], [10.262, 8.017, 19.292], [6.116, 0.363, 22.494], [6.355, 4.086, 18.591], [9.802, 8.515, 22.077], [8.049, 6.591, 14.76], [2.427, 2.045, 18.717], [3.661, 4.838, 17.516], [7.416, 9.589, 17.219], [7.934, 3.758, 14.066], [8.362, 4.119, 18.308], [0.934, 9.096, 14.761], [7.659, 8.337, 20.579], [6.182, 5.752, 22.639], [0.93, 9.904, 17.441], [3.933, 7.355, 16.732], [5.225, 4.126, 17.147], [0.854, 3.037, 20.403], [0.575, 5.777, 20.6], [7.722, 5.9, 20.696], [9.719, 3.654, 12.33], [9.41, 10.615, 16.424], [0.938, 0.482, 20.767], [5.151, 0.283, 15.381], [0.681, 2.288, 16.558], [9.834, 4.511, 14.924], [4.244, 0.449, 20.655], [2.518, 8.056, 18.64], [4.04, 2.408, 9.771], [0.928, 3.034, 14.226], [8.913, 0.572, 11.886], [10.483, 6.787, 14.775], [8.981, 9.803, 14.294]]}, "run_times": ["melt and quench of 2 cells with the learned potential PET-MAD, 64 runs (183 atoms): 2,870 to 6,989 s each on 4 vCPUs (AMD EPYC, Intel Xeon).", "r²SCAN relaxation, 127 runs (183 atoms): 169 to 1,057 s each on 16 vCPUs (AMD EPYC, Intel Xeon).", "HSE06 single point, 3 runs (183 atoms): 567 to 1,254 s each on 16 vCPUs (AMD EPYC, Intel Xeon)."]}